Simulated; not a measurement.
{"formula": "YCuTeS", "space_group": "P2_1/c", "property": "point defect", "of": {"defect": "Te vacancy"}, "method": {"name": "r²SCAN supercell at one k-point, searched from several starting structures in PBEsol, corrected for its size, and set against HSE06's band edges", "program": "VASP 6.6.1, with our DFT code for the band edges and the permittivity, and pydefect 0.10.1 for the correction", "known_error": "Seven anion vacancies' levels were 0.6 eV from measured ones on average; formation energies were 0.5 eV off for Schottky and Frenkel pairs, nearly all in halides, and a like calculation of neutral oxygen vacancies was 0.8 eV off."}, "notes": ["Charges from +2 to 0 were calculated, in a supercell of 48 atoms whose images lie 9.7 Å apart. There, at one mean-value k-point, away from Γ, VASP relaxed six defect structures with PBEsol, and then, with r²SCAN, the best at each charge that the defect held. A relaxation stops, often at its first step in the second functional, once it is predicted to gain under 4 meV more in the first or 8 meV in the second, and that gain is counted. One that runs out of steps may have up to 50 meV left. The size correction (after Kumagai and Oba) uses a static permittivity of 20 to 37 by axis.", "Only the nearest neighbours are listed, so longer bonds may be left out.", "The remaining notes are on the crystal's structure and ground state.", "r²SCAN puts Cu's and Ag's filled d levels too high, so such a compound's gap is typically 0.6 to 1.1 eV too narrow, and can close.", "With spin–orbit coupling a gap in r²SCAN is usually too narrow, so it needn't be nearer the real one than the gap without."], "caution": "Some of these results are doubtful; see the notes after them.", "structure": {"cell": {"a": 6.309, "b": 7.42, "c": 7.441, "beta": 92.73}, "sites": [["Y", "4e", 0.1377, 0.0227, 0.2699], ["Cu", "4e", 0.4229, 0.6543, 0.4637], ["Te", "4e", 0.3791, 0.1115, 0.7242], ["S", "4e", 0.0774, 0.7322, 0.4993]], "relaxed_in": "r²SCAN", "starting_structure": "a guess, made by putting other elements into another crystal's structure, and relaxing or resizing it with learned potentials"}, "values": {"host_band_gap_eV": 1.13, "stable_charges": [2, 0], "further_charges_may_be_stable": true, "transition_levels": [{"charges": "+2/0", "above_valence_band_eV": 0.6, "below_conduction_band_eV": 0.54}], "formation_energy_with_fermi_level_at_valence_band_top_eV": {"+2": 0.89, "0": 2.08}, "formation_energy_with_fermi_level_in_mid_gap_eV": 2.02, "growth_for_these_energies": {"favours_the_defect": "most", "chemical_potentials_from_elements_at_0_K_eV": {"Te": -0.22}, "in_equilibrium_with": ["the phases into which the crystal would decompose, in its place", "elemental Cu", "solid Cu₇Te₄ from OQMD"]}}, "ground_state": {"method": "r²SCAN", "program": "our DFT code", "energy_above_hull_meV_per_atom": 35, "magnetic_order": "none"}, "notes_on_the_results": {"notes": ["Aligned by the mean electrostatic potential, HSE06's valence-band top lies 0.40 eV below r²SCAN's, and its conduction-band bottom 0.03 eV above r²SCAN's, whose gap is 0.71 eV with the supercell's settings. These values leave out spin–orbit coupling, which narrows the ground state's gap by 0.10 eV. Unless it is said below, a deep level stays put while those edges move, so its depth changes by that edge's shift.", "The level (+2/0) takes more than one electron at once (negative U), and there the charge +1 lies 0.50 eV higher by a hydrogen-like estimate.", "At a charge of +2, one Cu atom nearby moves 1.3 Å away from the site, and then has 1 S at 2.27 Å and 3 Te at 2.54 to 2.65 Å. At a charge of 0, one Cu atom nearby moves 1.1 Å towards the site, and then has 1 S at 2.41 Å, 2 Cu at 2.53 Å and 2 Te at 2.84 to 2.95 Å.", "These energies put the crystal 35 meV per atom above its competing phases of other formulas, so it is taken as level with them, which narrows the chemical potentials' range or fixes them.", "No run was made at a negative charge, since the search stops where PBEsol shows no level of the defect's own for more electrons, so such a state isn't ruled out."]}, "run_times": {"this_property": ["Our DFT code, r²SCAN single point (16 atoms, 36 k-points): 15 s on 4 vCPUs (Intel Xeon).", "Our DFT code, HSE06 single point with band energies (16 atoms, 54 k-points, bands at 1 k-point): 4.4 min on 16 vCPUs (AMD EPYC).", "Our DFT code, HSE06 single point (16 atoms, 54 k-points): 3.6 min on 16 vCPUs (AMD EPYC).", "Our DFT code, r²SCAN single point with band energies (16 atoms, 54 k-points, bands at 4 k-points): 19 s on 4 vCPUs (Intel Xeon).", "Our DFT code, r²SCAN DFPT Γ-point phonons, permittivity and Born charges with their ground state (16 atoms, 108 k-points, 441-point k-mesh for the density and further k-points of its own for the field's response): 6.4 min on 16 vCPUs (AMD EPYC).", "pydefect, finite-size charge corrections, 6 runs: 2 to 3 s each on 4 vCPUs, summing to 13 s.", "Its runs, timed or not, include those on the perfect crystal, and any on an element, but not those behind its hull of competing phases."]}}